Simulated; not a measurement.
{"formula": "Mg(OH)2", "space_group": "P-3m1", "property": "the optical frequencies, with the atoms that move in each", "method": {"name": "lattice dynamics at Γ, starting from the crystal as relaxed in BEEF-vdW", "program": "VASP 6.6.1", "run_in": "BEEF-vdW", "as_run": ["VASP calculated the vibrations at Γ from displacements in BEEF-vdW, for the relaxed crystal."], "in_general": "The harmonic frequencies at the zone centre of the primitive cell are calculated in the ground state's own method and magnetic order, for a metal or an insulator. They leave out the longitudinal shift, anharmonicity and the rest of the zone, so they can't show that a crystal is stable. Against 15 or more crystals' measurements, r²SCAN's and HSE06's highest frequency was typically 2 or 3% off, more if soft. Our DFT code gives the force constants, or VASP the forces on displaced atoms, from which our own scripts take them. The scripts impose the crystal's symmetry and the acoustic sum rule, and find the modes."}, "notes": ["VASP calculated the vibrations at Γ from displacements in BEEF-vdW, for the relaxed crystal."], "values": {"lowest_optical_vibration_at_Γ_in_cm⁻¹": 264, "highest_vibration_at_Γ_without_the_longitudinal_shift_in_cm⁻¹": 3824}, "structure": {"cell": {"a": 3.209, "c": 5.157}, "sites": [["Mg", "1a", 0, 0, 0], ["O", "2d", "1/3", "2/3", 0.2023], ["H", "2d", "1/3", "2/3", 0.388]], "relaxed_in": "BEEF-vdW", "starting_structure": "a measured one from the Crystallography Open Database"}, "notes_on_the_results": {"notes": ["Optical vibrations at Γ in cm⁻¹, each with the element that has the largest share of its kinetic energy: 264 (×2, 99% O), 345 (×2, 58% Mg), 434 (94% O), 445 (×2, 91% H), 483 (58% Mg), 664 (×2, 99% H), 3811 (94% H), 3824 (94% H). In a polar crystal these are the transverse frequencies.", "Each element's frequency in cm⁻¹, if one of its atoms moved in every primitive cell, all in step, with the other atoms held, as a root mean square over sites and directions: Mg 303, O 608 and H 2188. That leaves out the forces between an atom and its own copies, the nearest 3.2 Å away, so an atom that moved alone could be far faster. The root mean square of all the frequencies at Γ, with the three acoustic ones as zero, is 1443 cm⁻¹."]}, "run_times": {"this_calculation": ["VASP, BEEF-vdW forces in one displaced cell for Γ phonons, 6 runs (5 atoms, 240 k-points): 22 to 34 s each on 16 vCPUs, summing to 2.9 min."]}}